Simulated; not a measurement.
{"formula": "RbNdMnTe3", "space_group": "Cmcm", "property": "effective masses", "method": {"name": "r²SCAN+rVV10 without spin–orbit coupling or phonons, as the bare bands' conductivity masses, averaged over each edge's carriers at 300 K", "program": "Our DFT code and BoltzTraP2 26.3.1", "known_error": "We have no test on magnets, whose masses depend strongly on the functional."}, "notes": ["A carrier's mass is the harmonic mean over directions.", "The distance to the next band is the least at one k-point, among the states within 0.1 eV of the edge.", "The masses are averaged over magnetic domains.", "Spin–orbit coupling on its heavy atoms can change the masses markedly.", "Real 4f levels, which are left out, can lie within the gap, and then take the place of a band edge.", "The moments are held in their order, which a real crystal may have lost at 300 K. Another order, even of nearly the same energy, can halve or double a heavy mass.", "The remaining notes are on the crystal's structure and ground state.", "Nd is calculated as trivalent, with its 4f electrons held in the core, so their moment and levels are left out. Its PAW file is pslibrary's, regenerated with an added f projector that was set by agreement with VASP.", "Without a U, the gap in r²SCAN+rVV10 of a compound with moments on an open d shell can be several times too narrow.", "With spin–orbit coupling a gap in r²SCAN+rVV10 is usually too narrow, so it needn't be nearer the real one than the gap without.", "The ground state's values with spin–orbit coupling are our DFT code's without it, plus the changes that VASP finds in r²SCAN, since our DFT code can't add it with our PAW files that hold 4f electrons in the core.", "r²SCAN+rVV10 can choose the wrong magnetic order, or give one to a crystal that really has none."], "caution": "The crystal's structure or ground state is in some doubt; see the notes after the results.", "values": {"electron_mass_mₑ": 1.7, "electron_masses_by_direction_mₑ": {"along a": 1.1, "along c": 1.5, "along b": 5.5}, "electron_density_of_states_mass_mₑ": 2.6, "effective_density_of_conduction_states_at_300_K_per_cm3": 1.1e+20, "distance_to_the_next_conduction_band_of_its_spin_eV": 0.0, "hole_mass_mₑ": 1.2, "hole_masses_by_direction_mₑ": {"along a": 0.67, "along b": 1.3, "along c": 4.9}, "hole_density_of_states_mass_mₑ": 2.0, "effective_density_of_valence_states_at_300_K_per_cm3": 6.9e+19, "distance_to_the_next_valence_band_of_its_spin_eV": 0.0}, "structure": {"cell": {"a": 4.509, "b": 15.88, "c": 11.973}, "sites": [["Rb", "4c", 0, 0.2544, 0.25], ["Nd", "4a", 0, 0, 0], ["Mn", "4c", 0, 0.5381, 0.25], ["Te", "4c", 0, 0.9353, 0.25], ["Te", "8f", 0, 0.3676, 0.5625]], "relaxed_in": "r²SCAN+rVV10", "starting_structure": "a calculated one, made by putting other elements into a structure from the Materials Project or the Crystallography Open Database and relaxing it with the learned potential PET-OMat"}, "ground_state": {"method": "r²SCAN+rVV10", "program": "our DFT code", "energy_above_hull_meV_per_atom": 2, "magnetic_order_without_4f_moments": "antiferromagnetic"}, "notes_on_the_results": {"notes": ["The magnetic cell is twice as large as the crystal's primitive cell. That folds the bands, so the next band can be the same one, brought from another wavevector.", "The remaining notes are on the crystal's structure and ground state.", "The ground state's band edges weren't searched for again with spin–orbit coupling, so its gap with that may be too wide."]}, "run_times": {"this_property": ["Our DFT code, r²SCAN+rVV10 single point with band energies, 6 runs (24 atoms, 48 k-points, spin-polarised): from 56 s (bands at 26 k-points) to 8.7 min (bands at 320 k-points) on 16 vCPUs, summing to 28 min.", "BoltzTraP2, band interpolation and Boltzmann transport (24 atoms, 24 bands, 686 irreducible k-points): 13 s on 4 vCPUs (AMD EPYC).", "Together these used 7.4 vCPU-hours."]}}